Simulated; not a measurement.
{"formula": "YbCo(OH)2Cl2", "space_group": "Pm", "property": "magnetic ground state among collinear orders", "method": {"name": "r²SCAN+U+rVV10 (U = 2.3 eV on Co)", "program": "dft", "known_error": "On oxides and halides with a U in our tests, it told rightly whether a magnet has a net moment or is an antiferromagnet in 158 of 184, missed measured ordered moments by 0.3 μB on average, and gave an order to 10 of 11 that really have none."}, "notes": ["The moments are spins alone, and a site's is that within a sphere whose radius is about 0.4 of its atom's shortest bond.", "A label such as Yb2 counts that element's sites, in the structure's order.", "The values with spin–orbit coupling rest on a further run, with no atom moved and the spins started along c. All the others leave it out.", "r²SCAN binds trivalent Yb too weakly, by about 0.6 eV for each Yb atom beyond its usual error, and divalent YbCl₂ by 0.4, in our tests against measurement. It also puts Yb's filled 4f levels too high, which narrows the gap of a compound of divalent Yb or closes it.", "With a U, an order of the d orbitals can distort a crystal far more than it really does."], "caution": "Some of these results are doubtful; see the notes after them.", "values": {"magnetic_order": "ferromagnetic", "kind_of_order_is_decided_in_this_method": false, "net_moment_μB_per_formula_unit": 3.0, "magnetisation_T": 0.3, "site_moments_μB": {"Yb2": 0.31, "Yb1": 0.31, "Co2": 2.56, "Co1": 2.18, "O2": 0.03, "O3": 0.03, "Cl3": 0.03, "Cl2": 0.04}, "spin_polarisation_at_fermi_level_percent": -100, "whole_band_gap_of_the_insulating_spin_eV": 1.97, "with_spin_orbit": {"sizes_of_spin_moments_μB": {"Yb": 0.2, "Co": {"from": 2.14, "to": 2.56}}, "net_spin_moment_μB_per_formula_unit": 2.68}, "without_it_on_the_same_k_points": {"sizes_of_spin_moments_μB": {"Yb": 0.31, "Co": {"from": 2.18, "to": 2.56}}, "net_spin_moment_μB_per_formula_unit": 3.0}, "list_of_orders_from_another_structure_or_filling": [{"order": "parallel spins (0.2 μB on Yb)", "energy_meV_per_magnetic_atom": 0}, {"order": "spins opposed in none of the Co–Co pairs at 3.62 Å, none at 6.27 Å and all of the Co–Yb pairs at 5.19 Å (0.2 μB on Yb)", "energy_meV_per_magnetic_atom": 0.5}, {"order": "spins opposed in 1/3 of the Co–Co pairs at 3.62 Å, 2/3 at 6.27 Å and 1/6 of the Co–Yb pairs at 5.19 Å (0.2 μB on Yb)", "energy_meV_per_magnetic_atom": 3.9}]}, "structure": {"cell": {"a": 6.688, "b": 3.584, "c": 9.657, "beta": 92.31}, "sites": [["Yb", "1a", 0, 0, 0], ["Yb", "1b", 0.5, 0.5, 0.0015], ["Co", "1a", 0.2757, 0, 0.5648], ["Co", "1b", 0.8479, 0.5, 0.5016], ["O", "1a", 0.6696, 0, 0.9279], ["O", "1a", 0.7236, 0, 0.4521], ["O", "1b", 0.1425, 0.5, 0.4675], ["O", "1b", 0.1743, 0.5, 0.9305], ["H", "1a", 0.6624, 0, 0.8271], ["H", "1a", 0.6735, 0, 0.3571], ["H", "1b", 0.1645, 0.5, 0.3693], ["H", "1b", 0.1691, 0.5, 0.8297], ["Cl", "1a", 0.3423, 0, 0.1858], ["Cl", "1a", 0.9761, 0, 0.7052], ["Cl", "1b", 0.475, 0.5, 0.6895], ["Cl", "1b", 0.8416, 0.5, 0.1814]], "relaxed_in": "r²SCAN+U+rVV10 (U = 2.3 eV on Co)", "starting_structure": "a calculated one from the Open Quantum Materials Database"}, "ground_state": {"method": "r²SCAN+U+rVV10", "program": "dft", "energy_above_hull_meV_per_atom": 125}, "notes_on_the_results": {"notes": ["By their coarse meshes of k-points, the list's energies can be several meV off.", "The runs in the list of orders had another structure, spin state or filling of the orbitals than the ground state, so their energies don't measure the coupling of its spins.", "The polarisation is averaged over about 0.1 eV, and is negative since it favours the minority spin.", "The crystal's relaxation began in space group P3m1 with 8 atoms in the primitive cell, and didn't keep that symmetry.", "The lowest calculated mixture of competing phases rests on the fitted energy of Co, with which that metal's compounds are usually off by 0.1 eV for each of its atoms, and seldom by over 0.3. Alloys and other metal-rich compounds of Co are left out in r²SCAN+U+rVV10, and one of them might lower the mixture.", "The magnetic order is undecided, since an order that lay near or below parallel spins in rougher runs has no final run on this structure. The values are for the lowest that has one.", "This is the lowest state found from 14 collinear starts. The list's distances and energies, per Co, are from rougher runs with fewer k-points, on the structure to which parallel spins first relaxed. With the two compared states relaxed and with the full k-points, the best other state (spins opposed in 1/3 of the Co–Co pairs at 3.62 Å, 2/3 at 6.27 Å and 1/3 of Co–Yb at 5.19 Å) lies 8.9 meV per Co higher. The list leaves out further states, from +6.0 up.", "Parallel spins gain 34 meV per Co on leaving the crystal's symmetry, under which the electrons share a degenerate level's orbitals equally. That comes from filling some of those orbitals rather than others, together with the distortion, and mostly from the filling if the atoms hardly move.", "Another order, which lay 0.5 meV per Co above parallel spins in the rougher runs, has no final run on this state's structure. So their lead may be smaller.", "The electrons with a U may settle in several states, and this is the lowest that a search found in this cell. The orbitals with a U have less symmetry than the starting structure, and the atoms were free to follow.", "The ground state's Fermi level lies less than 0.1 eV below a gap of about 1.1 eV, with 1 hole between them for every 16 atoms. It is a half-metal, with its gap in the majority spin.", "The crystal comes out as a metal with its U, which suits insulators: a U favours moments, and an order of charges or orbitals that would open a gap can be missed."]}}